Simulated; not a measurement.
{"formula": "Y3O4Br", "space_group": "Cmcm", "property": "point defect", "of": {"defect": "Br vacancy"}, "method": {"name": "HSE06 supercell at one k-point, with the atoms held where r²SCAN left them after a search in PBEsol, and corrected for its size", "program": "VASP 6.6.1, with our DFT code for the band gap and the permittivities, and pydefect 0.10.1 for the correction", "known_error": "Seven anion vacancies' levels were 0.5 eV from measured ones on average."}, "notes": ["Charges from +1 to −3 were calculated, in a supercell of 80 atoms whose images lie 11.6 Å apart. There, at one mean-value k-point, away from Γ, VASP relaxed ten defect structures with PBEsol, and then, with r²SCAN, the best at each charge that the defect held. A relaxation stops, often at its first step in the second functional, once it is predicted to gain under 4 meV more in the first or 8 meV in the second, and that gain is counted. One that runs out of steps may have up to 50 meV left. The size correction (after Kumagai and Oba) uses a static permittivity of 9.4 to 15.0 by axis.", "The remaining notes are on the crystal's structure and ground state.", "The gap in r²SCAN is typically 20 to 30% too narrow, by our tests."], "caution": "Some of these results are doubtful; see the notes after them.", "values": {"host_band_gap_eV": 5.77, "stable_charges": [1, 0, -1], "transition_levels": [{"charges": "+1/0", "above_valence_band_eV": 4.25, "below_conduction_band_eV": 1.52}, {"charges": "0/-1", "above_valence_band_eV": 4.95, "below_conduction_band_eV": 0.82}]}, "structure": {"cell": {"a": 4.064, "b": 11.721, "c": 11.616}, "sites": [["Y", "4c", 0, 0.3819, 0.25], ["Y", "8f", 0, 0.3141, 0.603], ["O", "4c", 0, 0.5666, 0.25], ["O", "4c", 0, 0.809, 0.25], ["O", "8f", 0, 0.27, 0.0896], ["Br", "4a", 0, 0, 0]], "relaxed_in": "r²SCAN", "starting_structure": "a calculated one from the Materials Project"}, "ground_state": {"method": "r²SCAN", "program": "our DFT code", "energy_above_hull_meV_per_atom": 0, "magnetic_order": "none"}, "notes_on_the_results": {"notes": ["VASP then ran HSE06 on four of the defect's structures and on the perfect cell, with the atoms held. Those are the states that were stable in r²SCAN or might become so, and the hybrid hasn't tested any other charge. The valence-band top is the perfect cell's highest level, moved by r²SCAN's step from its k-point to the true top, and the gap of 5.8 eV is HSE06's by our DFT code.", "As the Fermi level rises through the gap, the defect's charge goes from +1 to 0, then −1. (+1/0) lies 4.25 eV above the valence-band top and 1.52 eV below the conduction-band bottom. (0/−1) lies 4.95 eV above the valence-band top and 0.82 eV below the conduction-band bottom.", "Counting from the valence-band top, the study from r²SCAN's energies, in the same gap, has (+1/0) at 4.16 eV; (0/−1) at 4.90 eV.", "At a charge of +1, its 10 nearest Y (at first 3.21 to 3.87 Å away) move about 0.05 Å outwards, and its 12 nearest O (at first 3.33 to 3.67 Å away) move about 0.05 Å inwards. At a charge of 0, with one unpaired electron and 49% of the atoms' spin on four Y, its 10 nearest Y (at first 3.21 to 3.87 Å away) move by under 0.05 Å on average, and its 12 nearest O (at first 3.33 to 3.67 Å away) move by under 0.05 Å on average. At a charge of −1, its 10 nearest Y (at first 3.21 to 3.87 Å away) move about 0.05 Å inwards, and its 12 nearest O (at first 3.33 to 3.67 Å away) move about 0.05 Å outwards.", "HSE06 often makes so wide a gap too narrow, by a few tenths of an eV or, in the widest, by over 2 eV, so levels may lie further from one edge or both than is given, and one just inside the true gap may be missed."]}, "run_times": {"this_property": ["Our DFT code, r²SCAN single point (16 atoms, 40 k-points): 7 s on 4 vCPUs (Intel Xeon 6975P-C).", "Our DFT code, HSE06 single point with band energies (16 atoms, 24 k-points, bands at 1 k-point): 62 s on 16 vCPUs (AMD EPYC).", "Our DFT code, r²SCAN single point with band energies (16 atoms, 96 k-points, bands at 4 k-points): 12 s on 4 vCPUs (AMD EPYC).", "Our DFT code, r²SCAN DFPT Γ-point phonons, permittivity and Born charges with their ground state (16 atoms, 40 k-points, further k-points of its own for the field's response): 46 s on 16 vCPUs (AMD EPYC).", "pydefect, finite-size charge corrections, 14 runs: 2 to 4 s each on 4 vCPUs, summing to 38 s.", "Its runs, timed or not, include those on the perfect crystal, and the semilocal search for the defect's structures."]}}